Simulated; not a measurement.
{"formula": "Sr5YS6", "space_group": "C2/m", "property": "electric field gradients and quadrupole couplings", "method": {"name": "r²SCAN+rVV10", "program": "dft", "known_error": "In our tests on 74 crystals, 83 quadrupole couplings of various elements lay typically 10% from the measured ones, and within 25% four times in five, though small ones can be far off."}, "notes": ["The gradients are for atoms at rest. Vzz is the tensor's principal value of largest size. A coupling is the size of eQVzz/h, for the isotope's tabulated quadrupole moment Q (Stone, IAEA, INDC(NDS)-0833, 2021). A site's number counts its element's sites in the structure's order."], "caution": "Some of these results are doubtful; see the notes after them.", "values": {"sites": {"Sr1": {"Vzz_1e21_V_per_m2": 3.96, "asymmetry": 0.58, "isotope": "87Sr", "quadrupole_coupling_size_MHz": 29.2, "highest_NQR_line_MHz": 4.74}, "Sr2": {"Vzz_1e21_V_per_m2": -2.03, "asymmetry": 0.17, "isotope": "87Sr", "quadrupole_coupling_size_MHz": 14.9, "highest_NQR_line_MHz": 2.48}, "Sr3": {"Vzz_1e21_V_per_m2": 1.08, "asymmetry": 0.01, "isotope": "87Sr", "quadrupole_coupling_size_MHz": 7.93, "highest_NQR_line_MHz": 1.32}, "Y": {"Vzz_1e21_V_per_m2": -0.09, "asymmetry": 0.68}, "S1": {"Vzz_1e21_V_per_m2": 1.73, "asymmetry": 0.41, "Vzz_axis": "along its bonds to Sr and Y", "isotope": "33S", "quadrupole_coupling_size_MHz": 2.9, "highest_NQR_line_MHz": 1.49}, "S2": {"Vzz_1e21_V_per_m2": 1.71, "asymmetry": 0.23, "Vzz_axis": "along its bonds to Sr and Y", "isotope": "33S", "quadrupole_coupling_size_MHz": 2.87, "highest_NQR_line_MHz": 1.45}}}, "structure": {"cell": {"a": 7.243, "b": 12.529, "c": 7.234, "beta": 109.52}, "sites": [["Sr", "2a", 0, 0, 0], ["Sr", "4g", 0, 0.3305, 0], ["Sr", "4h", 0, 0.1662, 0.5], ["Y", "2d", 0, 0.5, 0.5], ["S", "4i", 0.2632, 0, 0.7411], ["S", "8j", 0.2391, 0.3409, 0.7403]], "relaxed_in": "r²SCAN+rVV10", "starting_structure": "a calculated one from the Alexandria database"}, "ground_state": {"method": "r²SCAN+rVV10", "program": "dft", "energy_above_hull_meV_per_atom": 26, "magnetic_order": "none"}, "notes_on_the_results": {"notes": ["By Löwdin's projections, S1's p orbital along the axis of Vzz holds 1.58 electrons, and the two across it 1.61 each on average; S2's p orbital along the axis of Vzz holds 1.58 electrons, and the two across it 1.61 each on average. These counts move charge from anions to cations, so they compare only between sites with like neighbours, and to about 0.03 electron. In our tests an imbalance of under 0.2 electron followed the gradient poorly.", "At Sr1, Sr2, Sr3 and Y, a coarser mesh of k-points may change the gradient by up to a quarter, or by 0.04 × 10²¹ V/m² where it is small.", "The remaining notes are on the crystal's structure and ground state.", "The ground state's Fermi level lies about 0.7 eV above a gap of about 2.6 eV, with 1 electron between them for every 12 atoms."]}, "run_times": {"this_property": ["r²SCAN+rVV10 single point with electric field gradients, 2 runs (12 atoms): 16 s (288 k-points) and 17 s (600 k-points) on 16 vCPUs (AMD EPYC).", "r²SCAN+rVV10 single point (12 atoms, 288 k-points): 17 s on 16 vCPUs (AMD EPYC).", "Together these used 13 vCPU-minutes."]}}